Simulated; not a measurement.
{"material": "amorphous GeO₂", "defect": "B in place of Ge", "method": "These results are calculated by density functional theory, in the hybrid HSE06 unless a key names another functional. The film is modelled by 6 periodic cells, with no surface, which were chosen from 11 for a low energy and a wide gap. First the learned potential PET-MAD-S 1.6 quenched them from the melt at about 60 K/ps, with springs to keep hot anions from pairing. r²SCAN then aged each by keeping whichever of over 100 local disturbances lowered it, and r²SCAN+rVV10 relaxed it to zero stress. Plain r²SCAN then relaxed its atoms once more. Each site is a random Ge atom of a cell. The film only relaxes about the defect, and isn't melted or annealed with it, so an impurity that was there during growth may be bonded otherwise. Our plane-wave PAW DFT code relaxed each charge at fixed volume and spin, first in r²SCAN (500 eV) from distorted starts and from the neighbouring charges' structures, and then in HSE06 (450 eV) from the best of those, at the k-point (¼, ¼, ¼), with Γ too for the band edges. Spin–orbit coupling and zero-point motion are left out. Charged cells have Kumagai and Oba's correction, and vertical levels that of Gake et al., both in our own code, with the film's dielectric constants from perturbation theory in r²SCAN, at Γ in one to three of its cells.", "known_error": "In our tests, mostly on vacancies, H and main-group guests in oxides and nitrides, a site's thermodynamic level in HSE06 moved by 0.05 eV in VASP at the same structures (root mean square), by 0.2 in a cell four times as large, and by 0.2 with 60% more starts, which moved a mean of six sites by 0.1. Most hardly moved, and a few by 1 eV or more. Those starts moved HSE06's vertical levels by 0.4 eV, and formation energies in both HSE06 and r²SCAN by 0.2, apart from two sites in Si₃N₄. Where we compared them, HSE06's gaps of such cells lay from about 1.5 eV under measured ones (SiO₂ and AlN) to about 1 over (Nb₂O₅), so whether a level near an edge is in a real film's gap isn't settled.", "check_against_measurements": "In HSE06, eleven vertical levels in amorphous oxides were 0.9 eV from measured absorption, photoemission and detrapping energies (root mean square), which misses our bar of 0.6, though an absorption also has the attraction that these leave out. The error in a change was 1.2 eV, against 2.1 for predicting none. HSE06's thermodynamic levels in two silicate glasses failed against redox potentials in melts: under 80% of pairs were in order, and changes were worse than predicting none. A melt compensates each charge and these cells don't, and the errors follow the defect's charge, by about 1 eV for each unit.", "definitions": "A level is the Fermi level at which two relaxed charges are equal in energy, whatever barrier lies between them. A vertical level keeps the atoms of its first charge, and has no attraction between electron and hole. Each method's edges are its own highest filled and lowest empty levels of the same cell with nothing added. They can be tail states, and they and the film's own traps can lie on the miscoordinated atoms that a fast quench leaves. U is the level at which a charge gains an electron less that at which it loses one. It is given only at sites where every carrier is on or beside the defect, and the spin on the B changes in both steps with no bond between anions made or broken, so its mean needn't be the difference of the mean levels. A carrier counts as spread if under about half of it lies in a sphere of 15 atoms' volume. So small a cell can't hold a shallow, hydrogen-like state. A state with no unpaired electron is spin-restricted. Each method has its own state of each charge, which is the lowest that it found, except that one with a spread carrier has to be 0.7 eV lower to count, and one with a carrier trapped elsewhere 0.5 eV. Charges that weren't tried can be lower, as the film itself can trap further carriers. A bond is any contact within 0.45 Å of the covalent radii's sum that no third atom bridges at over 80°. Formation energies have the Fermi level at the method's own valence edge, and exchange atoms with α-rhombohedral B and Ge. They leave out what the glass itself gained, where undoing the defect shows a gain. If the B held all the change, its formal valence would be the charge plus 4. An atom's spin or share is that in its Voronoi cell.", "charges_tried": ["0", "−1"], "site": "2 of 6", "place_angstrom": [1.47, 12.85, 5.11], "bonds_of_the_Ge_that_was_there_in_r2scan": "O at 1.74, O at 1.74, O at 1.76, O at 1.77 Å", "the_host_cells_atoms_by_number_of_bonds_in_r2scan": {"Ge": {"4": 36}, "O": {"2": 72}}, "structure_before_relaxing_made_from_the_r2scan_host": {"lattice_angstrom": [[11.994, -0.055, -0.457], [-0.064, 13.009, -0.021], [-0.457, 0.013, 11.754]], "positions_angstrom": {"Ge1": [7.3, 2.34, 7.74], "Ge2": [1.09, 11.44, 0.11], "Ge3": [5.47, 3.15, 1.85], "Ge4": [3.83, 7.28, 7.82], "Ge5": [9.53, 8.63, 2.75], "Ge6": [8.11, 8.25, 7.25], "Ge7": [3.83, 7.45, 4.79], "Ge8": [6.72, 4.62, 4.1], "Ge9": [0.98, 6.2, 7.11], "Ge10": [3.81, 0.71, 3.23], "Ge11": [1.48, 1.6, 10.77], "Ge12": [7.43, 9.04, 10.18], "Ge13": [3.12, 9.73, 11.31], "Ge14": [3.67, 4.79, 3.41], "Ge15": [11.74, 3.31, 0.39], "Ge16": [9.01, 2.86, 5.45], "Ge17": [10.55, 12.72, -0.31], "Ge18": [7.4, 6.18, 11.47], "Ge19": [8.37, 11.04, 0.94], "Ge20": [4.8, 7.33, 10.65], "Ge21": [1.98, 1.33, 7.74], "Ge22": [4.63, 1.23, 11.28], "Ge23": [10.37, 5.74, 1.64], "Ge24": [10.98, 8.35, 5.73], "Ge25": [3.99, 10.48, 8.29], "Ge26": [5.05, 0.28, 8.36], "Ge27": [9.55, 2.2, 9.81], "Ge28": [11.16, 3.31, 3.51], "Ge29": [7.72, 5.34, 8.5], "Ge30": [1.89, 3.65, 5.6], "Ge31": [5.19, 11.58, 1.57], "Ge32": [1.78, 9.92, 6.02], "Ge33": [0.87, 13.34, 2.28], "Ge34": [10.55, 4.41, 7.74], "Ge35": [6.94, 7.78, 4.35], "O36": [7.86, 2.24, 9.4], "O37": [2.5, 1.13, 2.12], "O38": [5.7, 6.48, 11.89], "O39": [-1.41, 2.97, 9.07], "O40": [10.24, 8.97, 4.3], "O41": [6.8, 4.12, 2.42], "O42": [7.4, 3.29, 4.96], "O43": [4.49, 12.12, 3.08], "O44": [7.03, 4.07, 7.52], "O45": [4.67, 12.85, 0.51], "O46": [6.0, 2.44, 0.37], "O47": [1.86, 9.96, -0.32], "O48": [9.89, 4.22, 6.12], "O49": [8.22, 7.65, 10.91], "O50": [9.85, 2.27, 4.05], "O51": [0.22, 9.52, 6.7], "O52": [3.33, 0.41, 8.34], "O53": [7.82, 8.27, 2.91], "O54": [1.02, 1.81, 9.09], "O55": [7.39, 8.74, 5.74], "O56": [11.37, 11.22, -0.68], "O57": [2.59, 8.61, 5.21], "O58": [0.21, 3.27, 5.37], "O59": [2.58, 3.56, 4.01], "O60": [3.15, 2.06, 10.89], "O61": [9.46, 5.46, 8.6], "O62": [4.46, 10.11, 1.01], "O63": [5.26, 8.08, 3.99], "O64": [5.27, 11.62, 7.91], "O65": [11.98, 2.78, 2.06], "O66": [4.09, 4.27, 1.8], "O67": [0.99, 0.32, 6.7], "O68": [3.06, 6.42, 3.59], "O69": [5.6, 0.65, 9.97], "O70": [11.61, 5.08, 0.57], "O71": [0.65, 2.89, 11.63], "O72": [2.58, 10.77, 7.31], "O73": [4.51, 8.89, 7.85], "O74": [4.41, 6.71, 6.28], "O75": [2.59, 2.71, 6.87], "O76": [0.31, 13.44, 3.92], "O77": [5.04, 4.74, 4.51], "O78": [6.9, 11.31, 1.81], "O79": [9.74, 2.93, 11.39], "O80": [2.06, 7.32, 7.94], "O81": [3.62, 10.73, 9.97], "O82": [7.93, 9.41, 8.55], "O83": [9.83, 8.08, 7.01], "O84": [5.72, 8.79, 10.31], "O85": [9.55, 10.11, 1.82], "O86": [4.5, 6.4, 9.18], "O87": [2.08, 5.3, 6.12], "O88": [3.26, 7.99, 11.12], "O89": [7.21, 6.86, 7.81], "O90": [7.19, 5.08, 10.13], "O91": [11.65, 13.74, 0.64], "O92": [10.46, 4.89, 3.18], "O93": [1.53, 11.14, 4.8], "O94": [1.25, 11.67, 1.85], "O95": [-2.0, 0.58, 10.39], "O96": [11.81, 6.82, 5.54], "O97": [8.61, 1.74, 6.73], "O98": [5.07, 1.9, 3.04], "O99": [8.75, 5.49, 1.02], "O100": [12.15, 5.08, 7.77], "O101": [1.73, 12.87, -0.7], "O102": [9.11, 12.6, 0.67], "O103": [3.1, 0.61, 4.83], "O104": [7.48, 6.12, 4.56], "O105": [7.74, 10.5, 11.05], "O106": [5.89, 1.41, 7.34], "O107": [10.54, 7.45, 1.95], "B108": [1.47, 12.85, 5.11]}}, "gap_in_hse06_ev": 5.3, "gap_in_r2scan_ev": 4.03, "levels": [{"charges": "0/−1", "above_valence_edge_in_hse06_ev": 2.22, "below_conduction_edge_in_hse06_ev": 3.09, "above_valence_edge_in_r2scan_ev": 1.32, "notes_on_hse06": ["Here the spin changes on the atoms beside the B, and hardly on the B itself."]}], "vertical_levels": [{"from_charge": "0", "to_charge": "−1", "above_valence_edge_in_hse06_ev": 4.53, "below_conduction_edge_in_hse06_ev": 0.77}, {"from_charge": "−1", "to_charge": "0", "above_valence_edge_in_hse06_ev": 0.85, "below_conduction_edge_in_hse06_ev": 4.45}], "states_in_hse06": [{"charge": "0", "unpaired_electrons": 1, "carriers": "on or beside the defect", "lowest_of_the_charges_tried_at_fermi_levels": "below 2.22 eV", "formation_energy_in_r2scan_ev": 0.22, "bonds_of_the_added_B": "O at 1.37, O at 1.37, O at 1.38 Å", "atoms_with_most_spin": [{"atom": "O103", "spin": 0.96, "from_the_added_atom_angstrom": 2.8, "bonds": "Ge at 1.79 Å"}], "other_minima": [{"uncorrected_energy_over_this_in_hse06_ev": 0.26, "unpaired_electrons": 1}, {"uncorrected_energy_over_this_in_hse06_ev": 0.5, "unpaired_electrons": 1}], "unpaired_electrons_tried_in_either_method": [1], "starts": {"HSE06": 4, "r²SCAN": 10}, "largest_force_ev_per_angstrom": 0.039, "relaxed_positions_of_atoms_that_moved_over_0.15_angstrom": {"Ge2": [1.1, 11.37, 0.3], "Ge3": [5.41, 3.29, 1.79], "Ge7": [3.79, 7.6, 4.79], "Ge10": [3.99, 0.76, 3.31], "Ge11": [1.38, 1.47, 10.71], "Ge17": [10.64, 12.74, -0.08], "Ge21": [1.86, 1.07, 7.63], "Ge33": [0.97, 13.16, 2.59], "O36": [7.98, 1.98, 9.38], "O37": [2.52, 1.06, 2.4], "O44": [7.09, 3.94, 7.58], "O45": [4.74, 12.99, 0.61], "O46": [5.83, 2.63, 0.25], "O54": [0.91, 1.47, 9.03], "O56": [11.37, 11.19, -0.43], "O57": [2.64, 8.87, 5.13], "O58": [0.14, 3.47, 5.35], "O60": [3.03, 1.99, 10.8], "O67": [0.91, 0.05, 6.6], "O71": [0.54, 2.77, 11.56], "O75": [2.43, 2.46, 6.76], "O76": [0.5, 13.4, 4.25], "O87": [2.15, 5.17, 6.36], "O91": [11.68, 13.6, 1.05], "O92": [10.49, 5.03, 3.11], "O93": [1.4, 11.37, 4.95], "O94": [1.36, 11.54, 2.03], "O95": [-1.7, 0.61, 10.61], "O98": [5.15, 2.0, 2.96], "O101": [1.71, 12.82, -0.48], "O103": [3.64, 0.66, 5.06], "O107": [10.49, 7.53, 1.79], "B108": [0.95, 12.61, 5.29]}}, {"charge": "−1", "unpaired_electrons": 0, "lowest_of_the_charges_tried_at_fermi_levels": "above 2.22 eV", "formation_energy_in_r2scan_ev": 1.55, "correction_included_in_hse06_ev": 0.38, "bonds_of_the_added_B": "O at 1.45, O at 1.47, O at 1.48, O at 1.51 Å", "other_minima": [{"uncorrected_energy_over_this_in_hse06_ev": 0.42, "unpaired_electrons": 0}], "unpaired_electrons_tried_in_either_method": [0], "starts": {"HSE06": 2, "r²SCAN": 8}, "largest_force_ev_per_angstrom": 0.009, "relaxed_positions_of_atoms_that_moved_over_0.15_angstrom": {"Ge2": [1.03, 11.32, 0.18], "Ge7": [3.81, 7.64, 4.8], "Ge11": [1.39, 1.43, 10.67], "Ge21": [1.95, 1.17, 7.58], "Ge32": [1.83, 10.24, 5.95], "Ge33": [0.92, 13.12, 2.45], "O36": [7.95, 2.11, 9.36], "O37": [2.52, 0.92, 2.11], "O46": [5.82, 2.51, 0.39], "O51": [0.21, 9.77, 6.46], "O54": [0.95, 1.48, 8.98], "O57": [2.65, 8.85, 5.21], "O60": [3.04, 1.95, 10.85], "O62": [4.33, 10.16, 1.12], "O67": [1.16, 0.2, 6.42], "O71": [0.54, 2.73, 11.51], "O72": [2.49, 10.72, 7.49], "O76": [0.56, 13.35, 4.11], "O83": [9.91, 8.24, 6.99], "O89": [7.32, 6.82, 7.7], "O91": [11.64, 13.58, 0.88], "O93": [1.88, 11.51, 4.83], "O94": [1.22, 11.47, 1.9], "O95": [-1.86, 0.56, 10.51], "O101": [1.65, 12.75, -0.62], "O103": [2.95, 0.7, 4.89], "B108": [1.61, 12.94, 5.07]}}]}